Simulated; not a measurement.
{"formula": "Hf2N2Se", "space_group": "P6_3/mmc", "property": "point defect", "of": {"defect": "Cr on Hf's site"}, "method": {"name": "HSE06 supercell at one k-point, with the atoms held where r²SCAN left them after a search in PBEsol, and corrected for its size", "program": "VASP 6.6.1, with our DFT code for the band gap and the permittivities, and pydefect 0.10.1 for the correction", "known_error": "Twelve levels of V to Ni in five semiconductors, none an oxide or halide, lay 0.2 eV too near the valence band on average and up to 0.75."}, "notes": ["Charges from +2 to −2 were calculated, in a supercell of 70 atoms whose images lie 9.6 Å apart. There, at one mean-value k-point, away from Γ, VASP relaxed 29 defect structures with PBEsol, and then, with r²SCAN, the best at each charge that the defect held. A relaxation stops, often at its first step in the second functional, once it is predicted to gain under 4 meV more in the first or 8 meV in the second, and that gain is counted. One that runs out of steps may have up to 50 meV left. The size correction (after Kumagai and Oba) uses a static permittivity of 18 to 28 by axis.", "Only the nearest neighbours are listed, so longer bonds may be left out."], "caution": "Some of these results are doubtful; see the notes after them.", "structure": {"cell": {"a": 3.616, "c": 13.185}, "sites": [["Hf", "4f", "1/3", "2/3", 0.0981], ["N", "4f", "1/3", "2/3", 0.5659], ["Se", "2b", 0, 0, 0.25]], "relaxed_in": "r²SCAN", "starting_structure": "a calculated one from the Open Quantum Materials Database"}, "values": {"host_band_gap_eV": 1.47, "stable_charges": [0, -1, -2], "transition_levels": [{"charges": "0/-1", "above_valence_band_eV": 0.38, "below_conduction_band_eV": 1.09}, {"charges": "-1/-2", "above_valence_band_eV": 1.17, "below_conduction_band_eV": 0.3}]}, "ground_state": {"method": "r²SCAN", "program": "our DFT code", "energy_above_hull_meV_per_atom": 0, "magnetic_order": "none"}, "notes_on_the_results": {"notes": ["VASP then ran HSE06 on five of the defect's structures and on the perfect cell, with the atoms held. Those are the states that were stable in r²SCAN or might become so, with any other spin that lay lowest in PBEsol but that neither of the two could hold, and the hybrid hasn't tested any other charge. The valence-band top is the perfect cell's highest level, moved by r²SCAN's step from its k-point to the true top, and the gap of 1.5 eV is HSE06's by our DFT code. These values leave out spin–orbit coupling, which narrows the ground state's gap by 0.04 eV.", "As the Fermi level rises through the gap, the defect's charge goes from 0 to −1, then −2. (0/−1) lies 0.38 eV above the valence-band top and 1.09 eV below the conduction-band bottom. (−1/−2) lies 1.17 eV above the valence-band top and 0.30 eV below the conduction-band bottom. No positive state was found to be stable in the gap (though the crossing (+1/0) lies only 0.50 eV inside the valence band).", "Counting from the valence-band top, the study from r²SCAN's energies, in the same gap, has (0/−1) at 0.65 eV; (−1/−2) at 1.27 eV.", "At a charge of 0, with two unpaired electrons and 89% of the atoms' spin on one Cr, it has 4 N at 1.92 Å, where Hf had 4 N at 2.13 to 2.16 Å and 3 Se at 2.89 Å (of which 3 Se are now 3.18 Å away), and lies 0.3 Å off the site. At a charge of −1, with three unpaired electrons and 92% of the atoms' spin on one Cr, it has 4 N at 1.96 to 2.07 Å and 1 Se at 3.04 Å, where Hf had 4 N at 2.13 to 2.16 Å and 3 Se at 2.89 Å (of which 2 Se are now 3.12 Å away). At a charge of −2, with four unpaired electrons and 90% of the atoms' spin on one Cr, it has 4 N at 1.98 to 2.20 Å and 1 Se at 3.07 Å, where Hf had 4 N at 2.13 to 2.16 Å and 3 Se at 2.89 Å (of which 2 Se are now 3.14 Å away).", "At a charge of +1, HSE06 leaves a force of 0.7 eV/Å, net of any in the perfect cell, on an atom of a localised state that misses being stable by 0.50 eV, so that state might gain up to some tenths of an eV by relaxing.", "Where Cr has a partly filled d or f shell, its levels are less sure, since its structures and spins come from semilocal functionals, and a hybrid too can misplace such a shell. That near the conduction-band bottom, and at so high a charge, (−1/−2) may not lie in the gap at all, given the error of the correction for the cell's size.", "The remaining notes are on the crystal's structure and ground state.", "An estimate puts this formula's other structure higher. It rests on a stored DFT result in VASP's r²SCAN+rVV10, shifted by a fit to the scale of our DFT code's r²SCAN. Only the shift depends on a structure that a learned potential relaxed.", "At its size, the gap in r²SCAN is typically 20 to 40% too narrow, by our tests, and can be under half the real one."]}, "run_times": {"this_property": ["Our DFT code, r²SCAN single point (10 atoms, 98 k-points): 5 s on 4 vCPUs (AMD EPYC).", "Our DFT code, HSE06 single point with band energies (10 atoms, 128 k-points, bands at 1 k-point): 47 s on 16 vCPUs (AMD EPYC).", "Our DFT code, r²SCAN single point with band energies (10 atoms, 192 k-points, bands at 4 k-points): 5 s on 4 vCPUs (AMD EPYC).", "Our DFT code, r²SCAN DFPT Γ-point phonons, permittivity and Born charges with their ground state (10 atoms, 128 k-points, further k-points of its own for the field's response): 25 s on 16 vCPUs (AMD EPYC).", "pydefect, finite-size charge corrections, 31 runs: 2 to 4 s each on 4 vCPUs, summing to 89 s.", "Its runs, timed or not, include those on the perfect crystal, and the semilocal search for the defect's structures."]}}